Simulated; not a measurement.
{"material": "amorphous SiO₂/largely crystalline HfO₂ with an oxide layer of 75% Sn and 25% Mg", "family": "dipole layers between amorphous silica and largely crystalline hafnia", "design": {"dopant": "Sn", "codopant": "Mg", "share": 25}, "added_cations_1e14_per_cm2": {"Mg": 1.81, "Sn": 5.44}, "method": "Learned potentials made this structure. NEP89 quenched the two films, and PET-MAD relaxed them, and then, with every mass set to 25 u, melted the middle of the stack at 5000 K, held it at 3200 K for 4.5 ps, cooled it to 1400 K in 9 ps and then to 100 K, and relaxed it. r²SCAN at 500 eV (PAW, Γ point, dipole correction) then relaxed it for up to 12 steps, towards 0.12 eV/Å. Atoms tagged 0 stayed where the potentials put them, and those tagged 2 moved as one body. The undoped stacks' and crystalline oxides' values were calculated beforehand in the DFT code, with the same PAW files. A threshold shift is the vacuum step of a blank, which is the same stack with a layer of HfO₂, less this stack's.", "check_against_measurements": "This method missed its check: for six elements, differences between mean shifts were 0.32 V off, where 0.25 was allowed and predicting no change gives 0.44. That supports a large change's direction, and not its size. The other quantities are unchecked. No measured shift was compared for Sn.", "limits": "There is no silicon channel, gate metal or fixed charge, and the layer was put at the interface by hand. The potentials have no explicit long-range electrostatics. PET-MAD's energies favour large dipoles more than r²SCAN's do, so it probably exaggerates differences between layers. The slab's free faces can set its gap. The melt's height is fixed by an assumed volume for each oxide, which the added thickness mostly repeats.", "note": "This is one small glass. Its step scatters from glass to glass by 0.6 to 1.2 V, depending on the layer, so only the mean of many is a prediction. A state's shares are as the DFT code divides it among the atoms, and another division would give other shares.", "zero_of_the_shifts": "The blank only adds HfO₂ to HfO₂, which should shift nothing, yet its vacuum step lies 0.26 ± 0.05 V from that of the stack with no layer, for an unknown cause. So the zero of these shifts is unsure by about that much, and those from the blank were mostly more negative than the measured ones. This layer's mean shift is negative from the blank and positive from the stack with no layer, so the calculation doesn't show which way it moves a threshold.", "threshold_shift_of_all_cells_V": {"mean": -0.098, "standard_error": 0.077, "cells": 116, "mean_from_the_stack_with_no_layer": 0.179}, "r2SCAN": {"vacuum_step_hafnia_less_silica_eV": -1.06, "slab_gap_eV": 2.316, "highest_filled_state_shares": {"O": 0.95, "Si": 0.0, "Hf": 0.05, "Mg": 0.0, "Sn": 0.0}, "lowest_empty_state_shares": {"O": 0.59, "Si": 0.03, "Hf": 0.03, "Mg": 0.02, "Sn": 0.33}, "threshold_shift_V": -0.085, "largest_force_left_eV_per_angstrom": 0.098, "dopants": {"Mg": {"effective_coordination_number": 4.41, "oxygen_bond_angstrom": 2.036, "share_of_its_oxygens_on_Si": 0.44, "share_of_its_oxygens_on_Hf": 0.67}, "Sn": {"effective_coordination_number": 4.7, "oxygen_bond_angstrom": 2.001, "share_of_its_oxygens_on_Si": 0.5, "share_of_its_oxygens_on_Hf": 0.46}}, "Si_O_Si_bridges": 39, "oxygens_on_one_Si": 18, "O_O_bonds": 0}, "structure_from_the_learned_potentials": {"cell_angstrom": [10.5, 10.5, 29.0], "elements": "O O O O O O O O O Si O O Si Si O Si Si Si O O O O O O O Si O O O O O Si O O O O O O O O O O Si Si Si O Si O O O Si O O O Si Si O O Si Si Si O Si O Si Si O O Si O Si Si O Hf O O Hf Hf Hf O O Hf Hf O O O O Hf O O O O Hf Hf Hf Hf Hf O O O O Hf Hf O O O Hf O Hf O O O Hf Hf O O Hf O O Hf O Hf O O O Hf Hf O O O O O O Hf O O O O O O O O O O O Mg O O O O Sn Mg O O O O O Sn O Sn O Sn O Sn Sn O", "tags": "0110111011010100010100100010011100100001110011011111110100010000010011112111221212211112112211111122211222221222112122222212122111112212221211111111111111111111111111", "positions_angstrom": [[2.528, 2.356, 7.799], [3.252, 8.826, 10.539], [9.111, 10.064, 10.902], [9.384, 2.866, 5.526], [2.188, 3.415, 14.067], [1.258, 4.239, 11.54], [4.402, 5.879, 14.541], [5.701, 1.542, 8.184], [4.5, 10.029, 12.654], [1.963, 8.105, 9.9], [9.777, 0.232, 5.796], [1.639, 6.79, 10.788], [1.121, 2.605, 8.573], [8.43, 9.714, 12.336], [4.651, 5.591, 5.256], [5.046, 5.304, 8.41], [5.757, 1.38, 6.571], [9.87, 9.222, 9.74], [10.267, 6.33, 7.612], [8.093, 8.594, 19.304], [6.161, 8.542, 7.914], [0.676, 4.146, 8.416], [2.328, 5.973, 13.092], [8.3, 8.687, 6.244], [2.06, 7.514, 8.397], [2.782, 2.344, 6.18], [1.084, 1.684, 12.553], [6.246, 7.569, 5.471], [6.214, 5.723, 7.379], [7.463, 2.778, 9.955], [0.968, 9.381, 9.92], [1.139, 5.812, 11.953], [2.756, 3.814, 5.492], [6.211, 10.37, 6.097], [9.529, 2.832, 11.49], [10.495, 1.789, 7.731], [9.468, 9.701, 8.25], [2.093, 6.323, 6.087], [4.251, 1.66, 5.958], [5.767, 8.861, 10.508], [1.19, 2.096, 10.075], [9.636, 7.659, 9.964], [6.706, 8.83, 6.417], [8.045, 3.649, 6.112], [3.536, 6.92, 13.569], [5.348, 3.988, 9.308], [3.29, 5.213, 6.075], [8.733, 6.941, 15.481], [7.381, 0.39, 12.626], [4.754, 6.682, 9.235], [1.548, 1.923, 14.063], [5.234, 1.698, 10.806], [7.765, 4.734, 11.962], [10.148, 6.169, 12.436], [1.117, 7.121, 7.126], [8.402, 3.755, 10.801], [1.428, 1.684, 5.531], [7.371, 4.934, 5.284], [9.78, 4.975, 8.378], [0.644, 2.748, 11.432], [6.162, 5.963, 5.773], [6.855, 2.518, 6.136], [9.676, 9.382, 6.679], [8.59, 4.231, 7.552], [10.389, 1.69, 6.1], [6.021, 7.736, 9.335], [3.717, 4.89, 7.605], [0.492, 8.458, 6.434], [4.51, 8.841, 11.513], [9.186, 4.935, 9.914], [5.89, 2.464, 9.54], [9.882, 6.098, 16.35], [3.562, 9.189, 23.744], [1.919, 7.905, 16.212], [7.812, 2.174, 17.568], [0.326, 1.85, 15.136], [1.813, 2.788, 23.314], [1.814, 8.037, 23.311], [9.316, 2.595, 16.31], [7.065, 6.748, 23.68], [5.433, 2.811, 18.124], [3.562, 5.373, 22.213], [5.314, 8.036, 23.312], [5.442, 1.01, 14.797], [7.043, 6.754, 17.946], [9.537, 4.537, 16.34], [7.114, 0.767, 20.007], [0.067, 0.123, 22.213], [10.488, 0.266, 20.149], [9.967, 6.74, 17.841], [0.061, 3.939, 23.737], [5.312, 9.503, 21.924], [1.606, 1.674, 19.599], [5.262, 1.461, 19.599], [3.572, 9.464, 18.503], [6.226, 2.352, 16.21], [1.422, 0.602, 16.623], [3.432, 2.747, 19.718], [0.064, 6.749, 23.68], [3.565, 1.499, 23.686], [1.814, 4.252, 21.922], [5.374, 6.311, 19.528], [6.736, 8.931, 17.853], [8.816, 9.507, 21.92], [1.816, 1.526, 21.732], [8.817, 6.778, 21.726], [8.813, 2.786, 23.306], [0.064, 9.19, 23.738], [9.061, 1.394, 19.424], [7.061, 3.937, 23.733], [5.31, 1.524, 21.726], [7.065, 1.497, 23.677], [8.688, 6.746, 19.486], [1.731, 6.178, 19.379], [5.313, 6.775, 21.728], [5.07, 8.191, 19.122], [5.312, 2.787, 23.307], [8.813, 4.256, 21.919], [8.819, 1.527, 21.724], [0.063, 5.372, 22.212], [1.816, 6.774, 21.728], [7.064, 0.121, 22.211], [10.447, 5.783, 20.13], [3.564, 3.94, 23.739], [1.955, 4.878, 17.998], [7.063, 5.372, 22.211], [3.564, 0.122, 22.217], [3.041, 8.123, 14.519], [2.374, 7.723, 18.201], [5.628, 8.095, 16.2], [3.557, 5.623, 20.098], [3.702, 0.199, 20.105], [1.816, 9.501, 21.92], [8.815, 8.039, 23.308], [4.28, 3.22, 16.025], [3.563, 6.748, 23.683], [0.064, 1.498, 23.683], [5.311, 4.254, 21.917], [4.707, 5.476, 17.74], [7.064, 9.188, 23.737], [7.135, 5.536, 20.117], [3.094, 9.68, 16.529], [7.858, 8.182, 12.426], [1.786, 10.414, 18.517], [7.938, 9.751, 16.502], [7.34, 3.989, 13.755], [2.486, 0.788, 14.69], [10.445, 2.79, 19.582], [5.325, 0.032, 18.015], [4.489, 7.466, 12.412], [5.96, 6.177, 16.298], [4.034, 10.017, 14.765], [7.178, 6.76, 9.852], [5.502, 3.238, 13.153], [9.527, 9.761, 13.575], [2.188, 2.202, 17.519], [0.809, 6.408, 15.633], [8.548, 6.693, 11.284], [10.119, 1.107, 17.521], [4.022, 3.94, 14.249], [6.559, 4.49, 15.514], [5.643, 1.206, 12.708], [0.463, 9.214, 16.018], [3.55, 3.703, 17.908], [9.12, 8.884, 15.253], [7.888, 2.468, 14.926]]}, "structure_after_r2SCAN": {"cell_angstrom": [10.5, 10.5, 29.0], "elements": "O O O O O O O O O Si O O Si Si O Si Si Si O O O O O O O Si O O O O O Si O O O O O O O O O O Si Si Si O Si O O O Si O O O Si Si O O Si Si Si O Si O Si Si O O Si O Si Si O Hf O O Hf Hf Hf O O Hf Hf O O O O Hf O O O O Hf Hf Hf Hf Hf O O O O Hf Hf O O O Hf O Hf O O O Hf Hf O O Hf O O Hf O Hf O O O Hf Hf O O O O O O Hf O O O O O O O O O O O Mg O O O O Sn Mg O O O O O Sn O Sn O Sn O Sn Sn O", "tags": "0110111011010100010100100010011100100001110011011111110100010000010011112111221212211112112211111122211222221222112122222212122111112212221211111111111111111111111111", "positions_angstrom": [[2.528, 2.356, 7.799], [3.284, 8.859, 10.501], [9.156, 10.128, 10.884], [9.384, 2.866, 5.526], [2.269, 3.439, 13.961], [1.249, 4.284, 11.505], [4.447, 5.912, 14.492], [5.701, 1.542, 8.184], [4.528, 10.042, 12.63], [1.984, 8.139, 9.887], [9.777, 0.232, 5.796], [1.658, 6.848, 10.801], [1.121, 2.605, 8.573], [8.473, 9.804, 12.319], [4.651, 5.591, 5.256], [5.046, 5.304, 8.41], [5.757, 1.38, 6.571], [9.902, 9.261, 9.739], [10.267, 6.33, 7.612], [8.147, 8.672, 19.201], [6.161, 8.542, 7.914], [0.676, 4.146, 8.416], [2.358, 5.989, 13.071], [8.3, 8.687, 6.244], [2.06, 7.514, 8.397], [2.782, 2.344, 6.18], [1.047, 1.728, 12.541], [6.246, 7.569, 5.471], [6.214, 5.723, 7.379], [7.448, 2.812, 9.969], [1.002, 9.425, 9.882], [1.156, 5.848, 11.946], [2.756, 3.814, 5.492], [6.211, 10.37, 6.097], [9.511, 2.892, 11.495], [10.495, 1.789, 7.731], [9.468, 9.701, 8.25], [2.093, 6.323, 6.087], [4.251, 1.66, 5.958], [5.8, 8.882, 10.494], [1.169, 2.114, 10.077], [9.675, 7.704, 9.997], [6.706, 8.83, 6.417], [8.045, 3.649, 6.112], [3.564, 6.946, 13.532], [5.336, 3.989, 9.305], [3.29, 5.213, 6.075], [8.808, 7.011, 15.405], [7.413, 0.477, 12.566], [4.784, 6.677, 9.25], [1.58, 1.974, 14.023], [5.218, 1.709, 10.799], [7.772, 4.805, 11.953], [10.171, 6.213, 12.442], [1.117, 7.121, 7.126], [8.387, 3.809, 10.794], [1.428, 1.684, 5.531], [7.371, 4.934, 5.284], [9.78, 4.975, 8.378], [0.625, 2.795, 11.421], [6.162, 5.963, 5.773], [6.855, 2.518, 6.136], [9.676, 9.382, 6.679], [8.59, 4.231, 7.552], [10.389, 1.69, 6.1], [6.043, 7.743, 9.336], [3.717, 4.89, 7.605], [0.492, 8.458, 6.434], [4.535, 8.864, 11.485], [9.185, 4.966, 9.904], [5.883, 2.471, 9.538], [9.938, 6.153, 16.287], [3.577, 9.274, 23.689], [1.95, 7.955, 16.175], [7.828, 2.234, 17.544], [0.38, 1.978, 15.119], [1.828, 2.873, 23.259], [1.829, 8.122, 23.256], [9.338, 2.654, 16.285], [7.08, 6.833, 23.625], [5.457, 2.886, 18.085], [3.577, 5.458, 22.158], [5.328, 8.121, 23.257], [5.45, 1.041, 14.754], [7.067, 6.823, 17.886], [9.548, 4.602, 16.284], [7.123, 0.801, 19.954], [0.082, 0.208, 22.158], [10.523, 0.338, 20.092], [10.008, 6.796, 17.78], [0.076, 4.024, 23.682], [5.327, 9.588, 21.869], [1.62, 1.738, 19.552], [5.283, 1.518, 19.547], [3.589, 9.529, 18.448], [6.246, 2.385, 16.188], [1.436, 0.659, 16.575], [3.453, 2.81, 19.665], [0.079, 6.834, 23.625], [3.58, 1.584, 23.631], [1.829, 4.337, 21.867], [5.38, 6.384, 19.483], [6.748, 8.994, 17.795], [8.83, 9.592, 21.865], [1.83, 1.611, 21.677], [8.832, 6.863, 21.671], [8.828, 2.871, 23.252], [0.079, 9.275, 23.683], [9.074, 1.422, 19.356], [7.075, 4.022, 23.678], [5.325, 1.609, 21.671], [7.079, 1.582, 23.622], [8.711, 6.813, 19.423], [1.742, 6.24, 19.322], [5.328, 6.86, 21.673], [5.099, 8.262, 19.063], [5.326, 2.872, 23.252], [8.828, 4.34, 21.864], [8.834, 1.612, 21.669], [0.078, 5.457, 22.157], [1.831, 6.859, 21.673], [7.078, 0.206, 22.156], [10.46, 5.847, 20.073], [3.578, 4.025, 23.684], [1.984, 4.946, 17.947], [7.077, 5.457, 22.156], [3.578, 0.207, 22.162], [3.073, 8.151, 14.474], [2.396, 7.79, 18.164], [5.631, 8.139, 16.149], [3.57, 5.705, 20.048], [3.727, 0.261, 20.05], [1.831, 9.586, 21.865], [8.83, 8.124, 23.253], [4.3, 3.26, 15.981], [3.578, 6.832, 23.628], [0.079, 1.583, 23.628], [5.326, 4.338, 21.862], [4.718, 5.538, 17.688], [7.079, 9.273, 23.682], [7.148, 5.618, 20.058], [3.115, 9.725, 16.482], [7.912, 8.264, 12.443], [1.812, 10.49, 18.458], [7.914, 9.81, 16.402], [7.383, 4.029, 13.746], [2.498, 0.818, 14.638], [10.452, 2.834, 19.466], [5.338, 0.108, 17.937], [4.514, 7.478, 12.364], [5.982, 6.223, 16.26], [4.056, 10.041, 14.729], [7.218, 6.793, 9.86], [5.56, 3.267, 13.122], [9.56, 9.882, 13.558], [2.183, 2.276, 17.464], [0.88, 6.438, 15.589], [8.572, 6.752, 11.305], [10.108, 1.11, 17.44], [4.081, 3.977, 14.202], [6.578, 4.532, 15.489], [5.654, 1.228, 12.692], [0.49, 9.258, 15.969], [3.562, 3.754, 17.858], [9.154, 8.955, 15.207], [7.912, 2.504, 14.916]]}, "run_times": ["melt and quench of 2 cells with the learned potential PET-MAD, 64 runs (166 atoms): 2,126 to 6,181 s each on 4 vCPUs (AMD EPYC, Intel Xeon).", "r²SCAN relaxation, 127 runs (166 atoms): 137 to 1,280 s each on 16 vCPUs (AMD EPYC, Intel Xeon).", "HSE06 single point, 4 runs (166 atoms): 487 to 764 s each on 16 vCPUs (AMD EPYC, Intel Xeon)."]}